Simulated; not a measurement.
{"formula": "PbCuAsS3", "space_group": "Pmn2_1", "property": "spin–orbit splittings at the band edges", "method": {"name": "r²SCAN with spin–orbit coupling", "program": "dft", "known_error": "In our tests on 11 semiconductors with no atom heavier than tellurium, r²SCAN's split-off energies were typically 5% under the measured ones (in Carrier and Wei, arXiv:cond-mat/0403409), while its gaps are usually too narrow, and its spin splittings have had only one test against measurement (Sakano et al., arXiv:1205.3005)."}, "notes": ["The bands, and so the gap, were made self-consistent with spin–orbit coupling, with no atom moved.", "Coordinates of k are in the reciprocal axes of the conventional cell.", "The remaining notes are on the crystal's structure and ground state.", "r²SCAN puts Cu's and Ag's filled d levels too high, so such a compound's gap is typically 0.6 to 1.1 eV too narrow, and can close.", "With spin–orbit coupling a gap in r²SCAN is usually too narrow, so it needn't be nearer the real one than the gap without."], "caution": "Some of these results are doubtful; see the notes after them.", "structure": {"cell": {"a": 7.611, "b": 8.148, "c": 8.961}, "sites": [["Pb", "2a", 0, 0.0483, 0], ["Pb", "2a", 0, 0.4189, 0.3081], ["Cu", "4b", 0.239, 0.226, 0.7304], ["As", "2a", 0, -0.0002, 0.4668], ["As", "2a", 0, 0.5671, 0.8815], ["S", "2a", 0, 0.2472, 0.5828], ["S", "2a", 0, 0.7177, 0.0999], ["S", "4b", 0.2249, 0.0467, 0.304], ["S", "4b", 0.2279, 0.3953, 0.9372]], "relaxed_in": "r²SCAN", "starting_structure": "a measured one from the Crystallography Open Database"}, "values": {"r²SCAN_gap_without_the_coupling_eV": 1.05, "r²SCAN_gap_with_the_coupling_eV": 0.63, "valence_top_at": "Γ", "conduction_bottom_at": "near k = (0, 0.17, 0)", "valence_spin_splitting_meV": 0, "valence_spin_splitting_coefficient_α_eV_Å": 0.11, "conduction_spin_splitting_meV": 260, "conduction_spin_splitting_coefficient_α_eV_Å": 1.2}, "measured": ["Measured: band gap 1.31 eV (orthorhombic)."], "ground_state": {"method": "r²SCAN", "program": "dft", "energy_above_hull_meV_per_atom": 7, "magnetic_order": "none"}, "notes_on_the_results": {"notes": ["r²SCAN's gap with the coupling, 0.63 eV, is well under HSE06's with spin–orbit coupling, 1.25, which can make the spin splittings many times too large.", "Without the coupling, neither edge is a threefold level that lies clear of the other bands, so no split-off energy is given.", "Spins at the valence edge: the band's two branches lie within 1 meV of each other. Near Γ they part by 2αk, with a linear coefficient α of 0.11 eV Å along [1 0 0] and next to nothing across it. The spins keep mostly to one axis, along [0 1 0]. Their component along it makes up 92% of their squared length, with each direction of k weighted by its splitting squared. Rashba's pattern makes up 76% of the spins' squared length, with the same weights.", "Spins at the conduction edge: the band's two branches lie 257 meV apart. The edge lies 0.129 Å⁻¹ from Γ, where time reversal makes them meet, and 94 meV lower than the band there. Near Γ they part by 2αk, with a linear coefficient α of 1.23 eV Å across [0 0 1] and next to nothing along it. The spins turn the opposite way to k as k goes round the point, in Dresselhaus's pattern. Their component along any one axis makes up at most 57% of their squared length, with each direction of k weighted by its splitting squared. But the spin–orbit field that splits the branches keeps less to one axis than the spins do, since they follow it more fully along some axes than along others. The field's share, which is the largest α² over the sum of α² along α's three principal axes, is 52%, and counts as the overall share. Rashba's pattern makes up 1% of the spins' squared length, with the same weights.", "The remaining notes are on the crystal's structure and ground state.", "The ground state's band edges weren't searched for again with spin–orbit coupling, so its gap with that may be too wide."]}, "run_times": {"this_property": ["r²SCAN+SOC single point with band energies (24 atoms, 3×3×3 k-mesh, with a search for the band edges over many further k-points): 3.8 min on 16 vCPUs (AMD EPYC)."]}}